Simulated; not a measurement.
{"formula": "BaBi3", "space_group": "Pm-3m", "property": "pair of antisites", "of": {"defect": "Ba and Bi on each other's sites", "charge": 0}, "method": {"name": "r²SCAN+rVV10 supercell, relaxed in a fixed cell", "program": "dft", "known_error": "It wasn't checked against measurement; in our tests larger cells changed it by up to 0.52 eV, and may change it by more where the two atoms aren't neighbours or leave their sites."}, "notes": ["The values leave out spin–orbit coupling.", "The remaining notes are on the crystal's structure and ground state.", "A real form can lie above another if it is made at high pressure or temperature. DFT can also misrank two forms, as r²SCAN puts rutile above anatase, and hcp Co above bcc."], "caution": "Some of these results are doubtful; see the notes after them.", "values": {"energy_to_exchange_two_nearby_atoms_eV": null}, "structure": {"cell": {"a": 5.108}, "sites": [["Ba", "1a", 0, 0, 0], ["Bi", "3c", 0, 0.5, 0.5]], "relaxed_in": "r²SCAN+rVV10", "starting_structure": "a calculated one from the Materials Project"}, "ground_state": {"method": "r²SCAN+rVV10", "program": "dft", "energy_above_hull_meV_per_atom": 47, "magnetic_order": "none"}, "notes_on_the_results": {"notes": ["Its energy isn't settled. One Bi lies 6.3 Å away, about as far as the supercell reaches, yet its bond to one Bi, which is 6.3 Å from the defect, goes from 3.72 to 4.18 Å. So the distortion may be that of the defect and its copies together, and a lone one's may differ. In a supercell of 48 atoms that repeats every 12.5 Å, the calculation gave 1.49 eV for the exchange of Ba–Bi (3.61 Å). A lone swap's energy in this crystal may be very different, so nothing here counts as a value. A learned potential (PET-OMat) gave DFT its first guess.", "The remaining notes are on the crystal's structure and ground state.", "Another structure of this formula, one built by analogy with a form of BaSb₃, in space group C2/m, lies 27 meV per atom below the crystal."]}, "run_times": {"this_property": ["The learned potential PET-OMat, relaxations of a supercell with an antisite pair (48 atoms, 1 defect position): 36 s on 16 vCPUs (AMD EPYC).", "r²SCAN+rVV10 relaxation in a fixed cell, 3 runs (48 atoms, 12 k-points): from 2.0 min (7 steps) to 3.5 min (12 steps) on 16 vCPUs (Intel Xeon), summing to 8.6 min.", "r²SCAN+rVV10 single point, 2 runs (4 atoms): 11 s (144 k-points) and 44 s (1,152 k-points) on 4 vCPUs (Intel Xeon).", "r²SCAN+rVV10 single point, 2 runs (48 atoms, 96 k-points): 3.1 to 3.2 min each on 16 vCPUs (AMD EPYC).", "Together these used 4.2 vCPU-hours.", "Its runs, timed or not, include those on the perfect crystal."]}}